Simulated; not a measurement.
{"formula": "Cu3VTe2Se2", "space_group": "Cmm2", "property": "Raman spectrum", "method": {"name": "harmonic modes at Γ, from force constants, Born charges and Raman tensors by perturbation theory in r²SCAN, with Placzek's formula for a powder's areas at 532 nm and 300 K, off resonance", "program": "The DFT code, with our own scripts for the modes, their symmetries and their areas", "known_error": "In our tests on 40 insulators, half of 110 measured Raman lines were met within 1.4%, and nine in ten within 7%; the line of largest area was the one that is measured strongest in 8 of 10 crystals (whose spectra we took from memory), and no efficiency was set against a measured one."}, "notes": ["Strongest means of largest area. Widths aren't calculated, and a narrow line may stand taller.", "Only a few kinds of bond are examined in naming a mode's motion, so it may also stretch others.", "Polar modes are given at their transverse frequencies, with only the Raman area that is scattered within about 15 cm⁻¹ of those. Their longitudinal and oblique waves scatter at other frequencies, and are left out of the lines, the total and the shares.", "Copper's filled 3d levels lie too high in r²SCAN, which often makes the gap far too narrow, so the electrons' response may be several times too large.", "Stability away from Γ wasn't calculated.", "The values leave out spin–orbit coupling.", "The remaining notes are on the crystal's structure and ground state.", "r²SCAN puts Cu's and Ag's filled d levels too high, so such a compound's gap is typically 0.6 to 1.1 eV too narrow, and can close."], "caution": "Some of these results are doubtful; see the notes after them.", "values": {"lines_allowed_by_symmetry": 21, "strongest_line_cm-1": 198, "strongest_line_percent_of_area": 43, "strongest_line_efficiency_1e-9_per_cm_per_sr": 8900, "total_efficiency_1e-9_per_cm_per_sr": 21000, "lines": [{"frequency_cm-1": 67, "symmetry": "B1", "area_percent_of_strongest": "<1", "kinetic_energy_and_motion": "Te 49%, Cu 41%"}, {"frequency_cm-1": 70, "symmetry": "A2", "area_percent_of_strongest": 3, "kinetic_energy_and_motion": "Cu 45%, Te 39%, Se 16%"}, {"frequency_cm-1": 73, "symmetry": "B2", "area_percent_of_strongest": "<1", "kinetic_energy_and_motion": "Cu 53%, Se 32%, Te 15%"}, {"frequency_cm-1": 111, "symmetry": "B1", "area_percent_of_strongest": 3, "kinetic_energy_and_motion": "Te 50%, Cu 34%"}, {"frequency_cm-1": 117, "symmetry": "A1", "area_percent_of_strongest": 25, "kinetic_energy_and_motion": "Te 54%, Cu 26%, Se 16%"}, {"frequency_cm-1": 123, "symmetry": "B2", "area_percent_of_strongest": 5, "kinetic_energy_and_motion": "Se 54%, Cu 27%"}, {"frequency_cm-1": 159, "symmetry": "A2", "area_percent_of_strongest": 18, "kinetic_energy_and_motion": "Te 60%, Se 20%, Cu 20%"}, {"frequency_cm-1": 159, "symmetry": "B2", "area_percent_of_strongest": 6, "kinetic_energy_and_motion": "Cu 77%; stretches Cu–Se"}, {"frequency_cm-1": 160, "symmetry": "A1", "area_percent_of_strongest": 14, "kinetic_energy_and_motion": "Cu 61%, Te 23%"}, {"frequency_cm-1": 160, "symmetry": "B1", "area_percent_of_strongest": 5, "kinetic_energy_and_motion": "Cu 77%"}, {"frequency_cm-1": 163, "symmetry": "A1", "area_percent_of_strongest": 14, "kinetic_energy_and_motion": "Te 41%, Cu 34%, Se 23%"}, {"frequency_cm-1": 178, "symmetry": "B2", "area_percent_of_strongest": "<1", "kinetic_energy_and_motion": "Cu 65%, Te 33%"}, {"frequency_cm-1": 183, "symmetry": "B1", "area_percent_of_strongest": "<1", "kinetic_energy_and_motion": "Cu 64%, Te 33%"}, {"frequency_cm-1": 193, "symmetry": "A2", "area_percent_of_strongest": 4, "kinetic_energy_and_motion": "Se 64%, Cu 35%; stretches Cu–Se"}, {"frequency_cm-1": 198, "symmetry": "A1", "area_percent_of_strongest": 100, "kinetic_energy_and_motion": "Se 48%, Te 30%, Cu 18%"}, {"frequency_cm-1": 198, "symmetry": "B2", "area_percent_of_strongest": "<1", "kinetic_energy_and_motion": "Se 54%, Cu 46%; stretches Cu–Se"}, {"frequency_cm-1": 203, "symmetry": "A1", "area_percent_of_strongest": 32, "kinetic_energy_and_motion": "Se 60%, Cu 29%; stretches Cu–Se"}, {"frequency_cm-1": 206, "symmetry": "B1", "area_percent_of_strongest": "<1", "kinetic_energy_and_motion": "Cu 51%, Se 48%; stretches Cu–Se"}, {"frequency_cm-1": 304, "symmetry": "B1", "area_percent_of_strongest": 2, "kinetic_energy_and_motion": "V 80%"}, {"frequency_cm-1": 327, "symmetry": "A1", "area_percent_of_strongest": 1, "kinetic_energy_and_motion": "V 73%, Se 20%; stretches V–Se"}, {"frequency_cm-1": 340, "symmetry": "B2", "area_percent_of_strongest": 1, "kinetic_energy_and_motion": "V 71%, Se 26%; stretches V–Se"}], "optical_modes_by_where_symmetry_allows_them": {"Raman": "3A2", "Raman and infrared": "6A1 + 6B1 + 6B2"}, "mean_electronic_permittivity": 9.0}, "structure": {"cell": {"a": 8.005, "b": 8.27, "c": 5.734}, "sites": [["Cu", "2a", 0, 0, 0], ["Cu", "4c", 0.25, 0.25, 0.4843], ["V", "2a", 0, 0, 0.4897], ["Te", "4d", 0.2613, 0, 0.7469], ["Se", "4e", 0, 0.2317, 0.2541]], "relaxed_in": "r²SCAN", "starting_structure": "a calculated one from the Materials Project"}, "ground_state": {"method": "r²SCAN", "program": "dft", "energy_above_hull_meV_per_atom": 2, "magnetic_order": "none"}, "notes_on_the_results": {"notes": ["In the vibration at 198 cm⁻¹, with the largest move of an atom taken as 0.1 Å, the first-order changes of length include +0.06 Å for V–Se (2.34 Å long), −0.06 to +0.06 Å for Cu–Se (2.40 to 2.41 Å long), 0.00 to +0.08 Å for Cu–Te (2.55 to 2.56 Å long) and +0.09 Å for V–Te (2.56 Å long).", "For the three strongest lines, the sites with at least 15% of the kinetic energy are: Se (48%) and Te (30%) in the A1 line at 198 cm⁻¹; Se (60%) and Cu1 (19%) in the A1 line at 203 cm⁻¹; Te (54%), Cu1 (25%) and Se (16%) in the A1 line at 117 cm⁻¹. An element's sites are numbered in the structure's order.", "With a least direct gap of only 1.12 eV in r²SCAN, the Raman strengths are rough, and in our test a gap of 1.2 eV gave ZnO the wrong strongest line. They grow fast as a gap narrows, so any error in the gap shows in them, and a laser of 2.33 eV that is near the real gap, or above it, gives other strengths, by resonance."]}, "run_times": {"this_property": ["r²SCAN DFPT Γ-point phonons, permittivity and Born charges with their ground state (8 atoms, 128 k-points, further k-points of its own for the field's response): 68 s on 16 vCPUs (AMD EPYC).", "r²SCAN DFPT Raman tensors and χ⁽²⁾ with their ground state (8 atoms, 4×4×4 k-mesh, 7×7×7 k-mesh for the density and further k-points of its own for the field's response): 2.4 min on 16 vCPUs (Intel Xeon).", "Together these used 56 vCPU-minutes."]}}